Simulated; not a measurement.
{"formula": "CuB2O4", "space_group": "I-42d", "property": "relaxed structure and ground state", "method": {"name": "PBE+D3", "program": "dft", "in_general": "The crystal is relaxed with density functional theory in a plane-wave PAW code, using PBE+D3, with spin. That is PBE, a GGA functional, with the D3(BJ) correction for dispersion forces. DFT starts from a learned potential's guess (PET-MAD or PET-OMat) where that lies near the starting structure, and from the starting structure too where the guess goes far. A few collinear magnetic orders are tried wherever a moment survives, and the relaxation keeps the starting symmetry unless such an order lowers it. All this is at 0 K, for perfectly ordered crystals, without zero-point energy, spin–orbit coupling or a Hubbard U."}, "structure": {"cell": {"a": 11.539, "c": 5.652}, "sites": [["Cu", "4a", 0, 0, 0], ["Cu", "8d", 0.4181, 0.25, 0.125], ["B", "8d", 0.9995, 0.25, 0.125], ["B", "16e", 0.1476, 0.685, 0.4473], ["O", "8d", 0.2524, 0.25, 0.125], ["O", "8d", 0.5839, 0.25, 0.125], ["O", "16e", 0.0701, 0.6591, 0.2442], ["O", "16e", 0.0735, 0.1871, 0.2974]], "relaxed_in": "PBE+D3", "starting_structure": "a measured one from the Crystallography Open Database", "before_relaxation": {"space_group": "I-42d", "cell": {"a": 11.484, "c": 5.62}, "sites": [["Cu", "4a", 0, 0, 0], ["Cu", "8d", 0.4185, 0.25, 0.125], ["B", "8d", 0.9989, 0.25, 0.125], ["B", "16e", 0.1484, 0.6838, 0.4492], ["O", "8d", 0.2528, 0.25, 0.125], ["O", "8d", 0.5827, 0.25, 0.125], ["O", "16e", 0.0708, 0.659, 0.2481], ["O", "16e", 0.0745, 0.189, 0.2956]]}}, "values": {"volume_Å3_per_atom": 8.96, "density_g_per_cm3": 3.95, "formation_energy_eV_per_atom": -1.883, "band_gap_eV": 0.78, "least_direct_gap_eV": 0.79, "magnetic_order": "antiferromagnetic", "net_spin_moment_μB_per_formula_unit": 0.0, "largest_atomic_spin_moment_μB": 0.64}, "measured": ["Measured at an unlisted temperature: a = 11.484 Å and c = 5.620 Å (Martinez-Ripoll et al., Acta Crystallographica B, 1971; COD 9013890). The relaxed volume is 1.5% larger. In the measured cell, the relaxed fractional coordinates put every atom within 0.03 Å of its measured place."], "notes_on_the_results": {"notes": ["Relaxed CuB₂O₄: space group I-42d, 42 atoms in the primitive cell, 8.96 Å³ per atom, 3.95 g/cm³", "Neighbours: Cu1 has 4 O at 2.01 Å [CuO₄ square]. Cu2 has 4 O (2 at 1.91 and 2 at 1.99 Å) [CuO₄ square]. B1 and B2 have 4 O at 1.45 to 1.49 Å. O1, O2, O3 and O4 have 2 B at 1.45 to 1.49 Å (114 to 122° apart) and 1 Cu at 1.91 to 2.01 Å. The shortest Cu–Cu distance is 3.70 Å.", "Formation energy: −1.883 eV per atom, from fcc Cu (space group Fm-3m), α-rhombohedral B (space group R-3m) and O₂ molecules.", "Magnetism: undecided, since the lowest states are too close to rank with confidence. One has a net moment of 0.3 μB per formula unit, and the results here are for another, which is antiferromagnetic, with no net moment. Spins are opposed in half of the Cu1–Cu2 pairs at 3.70 Å and in all of the Cu2–Cu2 pairs at 4.52 Å. The spins form alternating (110) layers, 1.4 Å apart. The moments within atomic spheres, whose radii are about 0.4 of each atom's shortest bond and so grow with it, are Cu1 ±0.60, Cu2 ±0.64, O1 ±0.05, O2 ±0.05, O3 ±0.05, O4 ±0.07 μB.", "This is the lowest state found from 16 collinear starts. On the structure relaxed from parallel spins, rougher runs with fewer k-points give the states these energies in meV per Cu, by the share of pairs that are opposed: this order (half of Cu1–Cu2 at 3.70 Å, all of Cu2–Cu2 at 4.52 Å and none at 4.80 Å), −9.1; half of Cu1–Cu2 at 3.70 Å, half of Cu2–Cu2 at 4.52 Å and half at 4.80 Å, −8.8; half of Cu1–Cu2 at 3.70 Å, half of Cu2–Cu2 at 4.52 Å and all at 4.80 Å, −8.8; parallel, 0; all of Cu1–Cu2 at 3.70 Å, none of Cu2–Cu2 at 4.52 Å and none at 4.80 Å, +1.0. With the full k-points, and relaxed only where that promised a gain, this state lies 9.1 meV per Cu below parallel spins. Relaxing this order promised next to no gain, so its structure is the one to which the parallel start relaxed. The list leaves out further states, from −8.7 up.", "Band gap (PBE+D3): 0.78 eV, indirect, from the zone-boundary point k = (1, 0, 0) to the zone-boundary point k = (0.5, 0.5, 0). The least direct gap is 0.79 eV, at the zone-boundary point k = (1, 0, 0). Here k is in the reciprocal axes of the conventional cell."]}, "run_times": {"this_calculation": ["The learned potential PET-MAD, first guess at the structure, which DFT may not use (42 atoms): 10 s on 4 vCPUs (AMD EPYC).", "PBE+D3 single point, 7 runs (42 atoms): from 12 s (45 k-points, light settings) to 30 s (45 k-points, spin-polarised, light settings) on 4 vCPUs, summing to 2.7 min.", "PBE+D3 single point, 16 runs (spin-polarised): from 11 s (42 atoms, 45 k-points, light settings) to 76 s (42 atoms, 160 k-points) on 16 vCPUs, summing to 9.4 min.", "PBE+D3 relaxation (42 atoms, 45 k-points, spin-polarised, 5 steps): 13 s on 16 vCPUs (AMD EPYC).", "PBE+D3 single point with band energies, 2 runs (42 atoms, 160 k-points, spin-polarised): 48 s (bands at 18 k-points) and 88 s (bands at 110 k-points) on 16 vCPUs (AMD EPYC).", "s-dftd3, D3 dispersion energies at several volumes (42 atoms): 1 s on 4 vCPUs (AMD EPYC).", "Together these used 3.4 vCPU-hours."]}}